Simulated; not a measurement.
{"formula": "LaCuOS", "space_group": "P4/nmm", "property": "band gap under pressure", "method": {"name": "r²SCAN, from cells of slightly less and more volume with the shape and atoms relaxed, at 0 K", "program": "dft", "known_error": "In our tests of r²SCAN on nine mostly stiff crystals without moments, the gap's dE/d ln V was on average 1.0 eV from the measured one and its dE/dP 7 meV per GPa, though a soft crystal's error per GPa can be many times that."}, "notes": ["The remaining notes are on the crystal's structure and ground state.", "r²SCAN puts Cu's and Ag's filled d levels too high, so such a compound's gap is typically 0.6 to 1.1 eV too narrow, and can close."], "caution": "Some of these results are doubtful; see the notes after them.", "values": {"gap_slope_with_pressure_meV_per_GPa": -5.6, "gap_slope_with_log_volume_eV": 0.5, "least_direct_gap_slope_with_log_volume_eV": 0.5, "hydrostatic_bulk_modulus_GPa": 89.1}, "structure": {"origin_choice": 2, "cell": {"a": 3.98, "c": 8.535}, "sites": [["La", "2c", 0.25, 0.25, 0.3515], ["Cu", "2a", 0.75, 0.25, 0], ["O", "2b", 0.75, 0.25, 0.5], ["S", "2c", 0.25, 0.25, 0.8418]], "relaxed_in": "r²SCAN", "starting_structure": "a measured one from the Crystallography Open Database"}, "ground_state": {"method": "r²SCAN", "program": "dft", "energy_above_hull_meV_per_atom": 0, "band_gap_eV": 1.93, "magnetic_order": "none"}, "notes_on_the_results": {"notes": ["With 2% less and more volume (steps of 0.02 in ln V), and the shape and atoms relaxed, the pressure changes by +1.87 and −1.70 GPa, which is a bulk modulus of 89.1 GPa. Each 1% of volume changes a by 0.26% and c by 0.49%.", "The r²SCAN gap changes by −13 meV when squeezed and by +7 meV when stretched, so dE/d ln V is 0.50 eV and dE/dP is −5.6 meV per GPa. The two sides differ, so that slope is rough.", "The gap stays direct, so the least direct gap has nearly the same slope.", "A slope of under 1 eV in the volume is within the method's error, so even its sign is unsure."]}, "run_times": {"this_property": ["r²SCAN relaxation in a fixed cell, 5 runs (8 atoms, 294 k-points): from 15 s (1 step) to 51 s (4 steps) on 4 vCPUs (AMD EPYC), summing to 2.4 min.", "r²SCAN single point with band energies, 3 runs (8 atoms, 64 k-points, bands at 24 k-points): 5 to 6 s each on 4 vCPUs (AMD EPYC), summing to 17 s.", "Together these used 11 vCPU-minutes."]}}